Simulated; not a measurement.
{"formula": "RbAuPo2", "space_group": "P4/mbm", "property": "electric field gradients and quadrupole couplings", "method": {"name": "r²SCAN+rVV10", "program": "dft", "known_error": "These runs use's own PAW data, which differ from the ground state's."}, "notes": ["The gradients are for atoms at rest. Vzz is the tensor's principal value of largest size. A coupling is the size of eQVzz/h, for the isotope's tabulated quadrupole moment Q (Stone, IAEA, INDC(NDS)-0833, 2021).", "Spin–orbit coupling is left out, which can move the gradients at and beside Au and Po. In our tests it moved some heavy elements' by next to nothing, and Bi's in Bi₂Se₃ by over half.", "We haven't compared a gradient at Po with measurement, so the known error doesn't cover it.", "The remaining notes are on the crystal's structure and ground state.", "Nearly all the compounds of Po from which the hull is built are copies of like elements' compounds, so a missing competing phase is likelier than usual.", "Without spin–orbit coupling, the gap in r²SCAN+rVV10 of a compound of Pb, Bi or Po can be far wider than the real one, as it is in PbTe and Bi₂Te₃.", "With spin–orbit coupling a gap in r²SCAN+rVV10 is usually too narrow, so it needn't be nearer the real one than the gap without."], "structure": {"cell": {"a": 8.412, "c": 4.142}, "sites": [["Rb", "2a", 0, 0, 0], ["Au", "2d", 0, 0.5, 0], ["Po", "4h", 0.1541, 0.6541, 0.5]], "relaxed_in": "r²SCAN+rVV10", "starting_structure": "a guess, made by putting other elements into another crystal's structure, with its cell estimated from like compounds, by learned potentials and a fit to DFT's volumes"}, "values": {"sites": {"Rb": {"Vzz_1e21_V_per_m2": 0.59, "asymmetry": 0.0, "isotope": "87Rb", "quadrupole_coupling_size_MHz": 1.89, "highest_NQR_line_MHz": 0.946}, "Au": {"Vzz_1e21_V_per_m2": 24.0, "asymmetry": 0.25, "Vzz_axis": "at right angles to c", "isotope": "197Au", "quadrupole_coupling_size_MHz": 318, "highest_NQR_line_MHz": 161}, "Po": {"Vzz_1e21_V_per_m2": -123, "asymmetry": 0.14}}}, "ground_state": {"method": "r²SCAN+rVV10", "program": "dft", "energy_above_hull_meV_per_atom": 42, "magnetic_order": "none"}, "notes_on_the_results": {"notes": ["By Löwdin's projections in the DFT code, Au's d orbitals hold 9.63 electrons, and dxy + dx²−y² − (dxz + dyz)/2 − dz² is −0.27, with z along the axis of Vzz. These counts move charge from anions to cations, so they compare only between sites with like neighbours, and to about 0.03 electron. A positive imbalance makes Vzz more positive, but uneven p orbitals, which aren't counted, often outweigh it.", "The gradient at Au is less sure than the known error says. Those of linear gold(I) were 11 to 38% too small, and those of square-planar gold(III) up to 1.9 mm/s off, most of all where the measured one is near zero.", "The remaining notes are on the crystal's structure and ground state.", "Spin–orbit coupling takes the ground state's density of states at the Fermi level from 0.00 to 0.17 per eV per atom."]}, "run_times": {"this_property": ["r²SCAN+rVV10 single point with electric field gradients (8 atoms, 160 k-points): 23 s on 4 vCPUs (Intel Xeon).", "r²SCAN+rVV10 single point (8 atoms, 160 k-points): 35 s on 4 vCPUs (Intel Xeon).", "Together these used 3.9 vCPU-minutes."]}}